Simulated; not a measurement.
{"formula": "SrP2", "space_group": "P2_1/c", "property": "Seebeck coefficient against doping and temperature", "of": {"carriers": "holes"}, "method": {"name": "Boltzmann equation at a constant relaxation time, on r²SCAN's bands with spin–orbit coupling", "program": "The DFT code and BoltzTraP2 26.3.1", "known_error": "In our only tests with gaps over 1 eV in r²SCAN, on three oxides and TiCoSb, whose gaps reach 2.2 eV, it fell short of all 14 measured coefficients, typically by a third. Our checks add no k-points between the lines that a note describes, so a value can occasionally be off by several times what they show, above all where many bands cross near an edge, as in a supercell."}, "notes": ["Each mass is that of one parabolic band with as many holes and the same conductivity or Seebeck coefficient. Those are of the holes alone, and count the undoped crystal's own among them.", "The values without an axis are for grains of all orientations side by side. In so low a symmetry the axes are the conductivity's principal ones, which are found anew at each doping and temperature.", "While one sign of carrier conducts, the coefficient depends on how the relaxation time changes with energy, and not on its length. The second set of values has scattering in proportion to the density of states, which in doped crystals missed measurements by more, nearly always falling short, and sometimes had the wrong sign.", "The highest power factor is sought among the dopings of 10¹⁷ to 10²¹ per cm³ that give the coefficient the carriers' own sign, and leave the Fermi level within 0.5 eV of the gap.", "Doping only moves the Fermi level in the static crystal's bands, which is crude at 10²¹ per cm³. Phonon drag and polarons are left out, and whether the crystal can be so doped or so heated isn't calculated."], "caution": "Some of these results are doubtful; see the notes after them.", "structure": {"cell": {"a": 6.152, "b": 11.947, "c": 7.499, "beta": 126.8}, "sites": [["Sr", "2a", 0, 0, 0], ["Sr", "4e", 0.2907, 0.1667, 0.6869], ["P", "4e", 0.1609, 0.6932, 0.3326], ["P", "4e", 0.2912, 0.6319, 0.9345], ["P", "4e", 0.4309, 0.6017, 0.2831]], "relaxed_in": "r²SCAN", "starting_structure": "a calculated one from the Materials Project"}, "values": {"net_doping_per_cm3": [1e+18, 1e+19, 1e+20, 1e+21], "seebeck_coefficient_microvolt_per_K": {"300 K": [530, 332, 147, 47], "600 K": [620, 422, 231, 92], "900 K": [583, 488, 295, 134]}, "seebeck_coefficient_with_scattering_by_density_of_states_microvolt_per_K": {"300 K": [490, 294, 114, -27], "600 K": [565, 367, 173, 3], "900 K": [419, 414, 220, 43]}, "seebeck_coefficient_by_axis_microvolt_per_K": {"best conducting": {"300 K": [530, 332, 144, 38], "600 K": [612, 414, 222, 79], "900 K": [574, 475, 282, 124]}, "second": {"300 K": [531, 334, 149, 53], "600 K": [624, 426, 235, 94], "900 K": [620, 490, 297, 131]}, "third": {"300 K": [526, 330, 153, 59], "600 K": [642, 445, 257, 124], "900 K": [532, 526, 335, 167]}}, "conductivity_over_relaxation_time_1e18_per_ohm_m_s": {"300 K": [0.032, 0.31, 3.0, 20], "600 K": [0.026, 0.26, 2.5, 17], "900 K": [0.023, 0.2, 2.0, 15]}, "conductivity_over_relaxation_time_by_axis_1e18_per_ohm_m_s": {"best conducting": {"300 K": [0.051, 0.51, 4.8, 28], "600 K": [0.042, 0.41, 3.9, 24], "900 K": [0.034, 0.31, 2.9, 20]}, "second": {"300 K": [0.032, 0.32, 3.1, 22], "600 K": [0.028, 0.27, 2.6, 19], "900 K": [0.024, 0.22, 2.1, 16]}, "third": {"300 K": [0.011, 0.11, 1.0, 8.7], "600 K": [0.01, 0.1, 0.98, 8.3], "900 K": [0.011, 0.091, 0.89, 7.8]}}, "undoped_seebeck_coefficient_microvolt_per_K": {"600 K": -199, "900 K": -137}, "undoped_seebeck_coefficient_with_scattering_by_density_of_states_microvolt_per_K": {"600 K": -578, "900 K": -354}, "undoped_seebeck_coefficient_by_axis_microvolt_per_K": {"best conducting": {"600 K": -251, "900 K": -152}, "second": {"600 K": 83, "900 K": null}, "third": {"600 K": -421, "900 K": -318}}, "undoped_conductivity_over_relaxation_time_1e18_per_ohm_m_s": {"600 K": 0.00022, "900 K": 0.011}, "undoped_conductivity_over_relaxation_time_by_axis_1e18_per_ohm_m_s": {"best conducting": {"600 K": 0.00035, "900 K": 0.017}, "second": {"600 K": 0.00017, "900 K": 0.0093}, "third": {"600 K": 0.00013, "900 K": 0.0076}}, "undoped_carriers_of_each_sign_per_cm3": {"600 K": 3200000000000000.0, "900 K": 2.2e+17}, "fermi_level_below_the_valence_band_top_eV": {"300 K": [-0.1, -0.04, 0.04, 0.22], "600 K": [-0.25, -0.13, 0.0, 0.19], "900 K": [-0.44, -0.26, -0.07, 0.15]}, "conductivity_mass_in_electron_masses": {"300 K": [0.89, 0.9, 0.94, 1.4], "600 K": [1.1, 1.1, 1.1, 1.6], "900 K": [1.4, 1.4, 1.4, 1.9]}, "seebeck_mass_in_electron_masses": {"300 K": [1.3, 1.3, 1.3, 1.6], "600 K": [1.3, 1.3, 1.3, 1.6], "900 K": [1.5, 1.5, 1.5, 1.7]}, "highest_power_factor_over_relaxation_time_1e10_W_per_m_K2_s": {"300 K": 6.5, "600 K": 16, "900 K": 27}, "doping_at_that_power_factor_per_cm3": {"300 K": 9e+19, "600 K": 3e+20, "900 K": 8e+20}, "seebeck_coefficient_at_that_power_factor_microvolt_per_K": {"300 K": 155, "600 K": 144, "900 K": 149}, "gap_of_these_bands_eV": 1.04}, "ground_state": {"method": "r²SCAN", "program": "dft", "energy_above_hull_meV_per_atom": 0, "magnetic_order": "none"}, "notes_on_the_results": {"notes": ["The undoped crystal's own electrons and holes change the coefficient by 10 μV/K or more up to 10¹⁸ per cm³ at 900 K, and the second set's often at heavier doping and lower temperature too. Those values hang on the gap, and on giving electrons and holes the same relaxation time. r²SCAN usually makes a gap too narrow. HSE06 gives these bands a gap of 1.44 eV.", "The bands have a gap of 1.04 eV, against a gap of 1.05 eV without spin–orbit coupling.", "Within 0.3 eV of their top, the valence bands have maxima at a point near k = (0.33, 0, 0.12) (2 valleys). Here k is in the reciprocal axes of the conventional cell. Valleys with a barrier of under 15 meV between them count as one. Where two bands cross, the interpolation can make the crossing look like a valley.", "The sums count the calculated bands' states within 1.2 eV of the band edges, with BoltzTraP2's limit on the Fermi function's argument (fd._FD_XMAX) set to 60. For the second set, our script finds the mean squared velocity at each energy in bins of 0.005 meV, on up to eight randomly shifted k-meshes.", "BoltzTraP2 interpolated the bands from 534 k-points that symmetry leaves distinct, and misses further points near the edges by about 3 meV. The crystal's lattice planes lie up to 11.9 Å apart, so each k-point near a band edge was put on a line of 12 across the zone, at right angles to those planes. As a check, the sums were repeated with lines of half as many, and with a Fourier series that is smoother from one line to the next, each time with other random shifts. That changes the given tables of Seebeck coefficients and conductivities by 5% or less, with a coefficient's size taken as at least 86 μV/K and at most 500. Any that it changes by over 5%, or doesn't give, is null, as is an axis's coefficient wherever its conductivity is. So is any mass or power factor that rests on one, or itself changes by over 10%, or whose best doping isn't settled.", "The undoped values hang on the gap, and the coefficient above all on the assumption that electrons and holes have the same relaxation time. At 600 K they hold only for a perfect crystal, since a real one's defects can outnumber so few carriers. At 300 K so few carriers cross the gap that they aren't given.", "The remaining notes are on the crystal's structure and ground state.", "At its size, the gap in r²SCAN is typically 20 to 40% too narrow, by our tests, and can be under half the real one."]}, "run_times": {"this_property": ["r²SCAN+SOC single point with band energies, 5 runs (18 atoms, 20 k-points): from 32 s (bands at 38 k-points) to 1.8 min (bands at 156 k-points) on 16 vCPUs, summing to 6.2 min.", "BoltzTraP2, band interpolation and Boltzmann transport, 3 runs (18 atoms, 12 bands): from 14 s (389 irreducible k-points) to 15 s (534 irreducible k-points) on 4 vCPUs (AMD EPYC), summing to 43 s.", "BoltzTraP2, band interpolation and search for valleys (18 atoms, 12 bands, 228 irreducible k-points): 4 s on 4 vCPUs (AMD EPYC).", "Together these used 1.7 vCPU-hours."]}}